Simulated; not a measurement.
{"formula": "Cd4Te3Se", "space_group": "Pmm2", "property": "point defect", "of": {"defect": "interstitial H"}, "method": {"name": "HSE06 supercell at one k-point, with the atoms held where r²SCAN+rVV10 left them after a search in PBEsol, and corrected for its size", "program": "VASP 6.6.1, with our DFT code for the band gap and the permittivities, and pydefect 0.10.1 for the correction", "known_error": "Hydrogen's levels were 0.09 eV from measured ones on average in eight semiconductors."}, "notes": ["Charges from +1 to −1 were calculated, in a supercell of 48 atoms whose images lie 11.1 Å apart. There, at one mean-value k-point, away from Γ, VASP relaxed eleven defect structures with PBEsol, and then, with r²SCAN+rVV10, the best at each charge that the defect held. A relaxation stops, often at its first step in the second functional, once it is predicted to gain under 4 meV more in the first or 8 meV in the second, and that gain is counted. One that runs out of steps may have up to 50 meV left. The size correction (after Kumagai and Oba) uses a static permittivity of 10.4 to 10.5 by axis.", "Only its likeliest places were calculated, so a lower one may have been missed. Only the nearest neighbours are listed, so longer bonds may be left out.", "The remaining notes are on the crystal's structure and ground state.", "Without spin–orbit coupling, a narrow gap in r²SCAN+rVV10 of a compound of Sb, Te, Hg or Tl can be too wide as well as too narrow.", "With spin–orbit coupling a gap in r²SCAN+rVV10 is usually too narrow, so it needn't be nearer the real one than the gap without."], "values": {"host_band_gap_eV": 1.39, "stable_charges": [1, -1], "transition_levels": [{"charges": "+1/-1", "above_valence_band_eV": 1.28, "below_conduction_band_eV": 0.12}]}, "structure": {"cell": {"a": 4.538, "b": 9.084, "c": 6.394}, "sites": [["Cd", "1a", 0, 0, 0], ["Cd", "1b", 0, 0.5, 0.0353], ["Cd", "2h", 0.5, 0.2618, 0.5], ["Te", "1c", 0.5, 0, 0.2603], ["Te", "2g", 0, 0.2581, 0.7595], ["Se", "1d", 0.5, 0.5, 0.2581]], "relaxed_in": "r²SCAN+rVV10", "starting_structure": "a calculated one from the Materials Project"}, "ground_state": {"method": "r²SCAN+rVV10", "program": "our DFT code", "energy_above_hull_meV_per_atom": 8, "magnetic_order": "none"}, "notes_on_the_results": {"notes": ["VASP then ran HSE06 on three of the defect's structures and on the perfect cell, with the atoms held. Those are the states that were stable in r²SCAN or might become so, and the hybrid hasn't tested any other charge. The valence-band top is the perfect cell's highest level, moved by r²SCAN's step from its k-point to the true top, and the gap of 1.4 eV is HSE06's by our DFT code. These values leave out spin–orbit coupling, which narrows the ground state's gap by 0.21 eV.", "As the Fermi level rises through the gap, the defect's charge goes from +1 to −1. (+1/−1) lies 1.28 eV above the valence-band top and 0.12 eV below the conduction-band bottom. It takes more than one electron at once (negative U), and there the charge 0 lies 0.10 eV higher by a hydrogen-like estimate.", "Counting from the valence-band top, the study from r²SCAN+rVV10's energies, in the same gap, has (+1/−1) at 1.07 eV.", "At a charge of +1, it has 1 Se at 1.49 Å, and one Cd atom has moved 0.8 Å away from it. At a charge of −1, it has 2 Cd at 1.92 to 1.97 Å."]}, "run_times": {"this_property": ["Our DFT code, r²SCAN single point, 2 runs (8 atoms): 12 s (36 k-points) and 19 s (140 k-points) on 4 vCPUs.", "Our DFT code, r²SCAN single point with band energies, 3 runs (8 atoms): from 8 s (36 k-points, bands at 4 k-points) to 22 s (36 k-points, bands at 78 k-points) on 4 vCPUs, summing to 50 s.", "Our DFT code, HSE06 single point with band energies (8 atoms, 72 k-points, bands at 1 k-point): 98 s on 16 vCPUs (AMD EPYC).", "Our DFT code, r²SCAN DFPT Γ-point phonons, permittivity and Born charges with their ground state (8 atoms, 96 k-points, 350-point k-mesh for the density and further k-points of its own for the field's response): 18 min on 4 vCPUs (Intel Xeon 6975P-C).", "pydefect, finite-size charge corrections, 16 runs: 2 to 4 s each on 4 vCPUs (AMD EPYC), summing to 40 s.", "Its runs, timed or not, include those on the perfect crystal, and the semilocal search for the defect's structures."]}}